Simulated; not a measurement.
{"formula": "Nb4ZnC2Sb", "space_group": "P-6m2", "property": "Mössbauer parameters", "of": {"nucleus": "121Sb"}, "method": {"name": "r²SCAN", "program": "dft", "known_error": "In our tests its isomer shifts missed 16 measured ones by 0.5 mm/s on average, and its quadrupole couplings missed 83 measured ones of various elements, three of them Sb's, by 10% in the median."}, "notes": ["The parameters are for atoms at rest. Velocities are for the γ ray of 37.13 keV. The coupling is eQVzz, for the ground level's tabulated quadrupole moment Q of −543 mb (Stone, IAEA, INDC(NDS)-0833, 2021).", "The isomer shift is against InSb, from the density at the nucleus by a straight line that is fitted to the measured shifts of 16 sites. In our tests that line put InSb itself at +0.47 mm/s, and not at zero. How well it ranks similar crystals hasn't been tested.", "Spin–orbit coupling is left out, which can move the gradients at and beside Sb. In our tests it moved some heavy elements' by next to nothing, and Bi's in Bi₂Se₃ by over half."], "structure": {"cell": {"a": 3.256, "c": 13.242}, "sites": [["Nb", "2g", 0, 0, 0.336], ["Nb", "2h", "1/3", "2/3", 0.1617], ["Zn", "1a", 0, 0, 0], ["C", "2i", "2/3", "1/3", 0.2464], ["Sb", "1d", "1/3", "2/3", 0.5]], "relaxed_in": "r²SCAN", "starting_structure": "a calculated one from the Open Quantum Materials Database"}, "values": {"sites": {"Sb": {"isomer_shift_mm_per_s": 0.86, "quadrupole_coupling_mm_per_s": 6.18, "Vzz_1e21_V_per_m2": -14.1, "asymmetry": 0, "Vzz_axis": "along c"}}}, "ground_state": {"method": "r²SCAN", "program": "dft", "energy_above_hull_meV_per_atom": 107, "magnetic_order": "none"}, "notes_on_the_results": {"notes": ["By Löwdin's projections, Sb's valence shell holds 1.50 s and 3.48 p electrons, of which the p orbital along the axis of Vzz holds 1.27 electrons, and the two across it 1.10 each on average. These counts move charge from anions to cations, so they compare only between sites with like neighbours, and to about 0.03 electron. In our tests an imbalance of under 0.2 electron followed the gradient poorly. In a few test crystals an s electron was worth about −19 mm/s of shift, and a p electron +1."]}, "run_times": {"this_property": ["r²SCAN single point with electric field gradients (8 atoms, 4,375 k-points): 23 s on 16 vCPUs (Intel Xeon).", "r²SCAN single point with electric field gradients (8 atoms, 1,815 k-points): 65 s on 4 vCPUs (Intel Xeon).", "r²SCAN single point (8 atoms, 900 k-points): 25 s on 4 vCPUs (Intel Xeon).", "Together these used 12 vCPU-minutes."]}}